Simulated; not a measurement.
{"formula": "Sr3Cu2Al2", "space_group": "Pbcm", "property": "electric field gradients and quadrupole couplings", "method": {"name": "r²SCAN", "program": "dft", "known_error": "In our tests on 74 crystals, none a known magnet or with a U, 83 quadrupole couplings lay typically 10% from the measured ones, but small ones can be far off, and in four salts with nearly degenerate d orbitals Fe's Mössbauer splittings were mostly 1.6 to 3 times too large."}, "notes": ["The gradients are for atoms at rest. Vzz is the tensor's principal value of largest size. A coupling is the size of eQVzz/h, for the isotope's tabulated quadrupole moment Q (Stone, IAEA, INDC(NDS)-0833, 2021). A site's number counts its element's sites in the structure's order.", "The gradients are those of the magnetic state, whose order, uneven filling of the orbitals or slight distortion can give a site a gradient or an asymmetry that the structure's symmetry forbids. Where it makes a site's atoms differ, the largest is given. An NQR line leaves out the hyperfine field of that order, which would split it."], "caution": "Some of these results are doubtful; see the notes after them.", "values": {"sites": {"Sr1": {"Vzz_1e21_V_per_m2": 3.81, "asymmetry": 0.36, "isotope": "87Sr", "quadrupole_coupling_size_MHz": 28.1, "highest_NQR_line_MHz": 4.64}, "Sr2": {"Vzz_1e21_V_per_m2": 5.65, "asymmetry": 0.97, "isotope": "87Sr", "quadrupole_coupling_size_MHz": 41.7, "highest_NQR_line_MHz": 6.39}, "Cu": {"Vzz_1e21_V_per_m2": 6.4, "asymmetry": 0.14, "Vzz_axis": "at 89° to its shortest bond (to Al)", "isotope": "63Cu", "quadrupole_coupling_size_MHz": 34.0, "highest_NQR_line_MHz": 17.1}, "Al1": {"Vzz_1e21_V_per_m2": -1.07, "asymmetry": 0.89, "isotope": "27Al", "quadrupole_coupling_size_MHz": 3.8, "highest_NQR_line_MHz": 1.02}, "Al2": {"Vzz_1e21_V_per_m2": 0.36, "asymmetry": 0.28, "isotope": "27Al", "quadrupole_coupling_size_MHz": 1.26, "highest_NQR_line_MHz": 0.374}}}, "structure": {"cell": {"a": 6.145, "b": 8.7, "c": 13.767}, "sites": [["Sr", "4d", 0.1651, 0.2365, 0.25], ["Sr", "8e", 0.3605, 0.6101, 0.5995], ["Cu", "8e", 0.106, 0.5261, 0.0847], ["Al", "4c", 0.1167, 0.25, 0], ["Al", "4d", 0.3028, 0.5851, 0.25]], "relaxed_in": "r²SCAN", "starting_structure": "a calculated one from the Alexandria database"}, "ground_state": {"method": "r²SCAN", "program": "dft", "energy_above_hull_meV_per_atom": 83, "magnetic_order": "ferromagnetic", "kind_of_order_is_decided_in_this_method": false}, "notes_on_the_results": {"notes": ["Among the atoms of Cu, Vzz lies along 4 different directions.", "By Löwdin's projections, Cu's d orbitals hold 9.74 electrons, and dxy + dx²−y² − (dxz + dyz)/2 − dz² is −0.04, with z along the axis of Vzz. These counts move charge from anions to cations, so they compare only between sites with like neighbours, and to about 0.03 electron. A positive imbalance makes Vzz more positive, but uneven p orbitals, which aren't counted, often outweigh it.", "At Sr1, Sr2, Al1 and Al2, a coarser mesh of k-points may change the gradient by up to a quarter, or by 0.04 × 10²¹ V/m² where it is small.", "Where the asymmetry is near 1, Vzz's sign and axis say little.", "The remaining notes are on the crystal's structure and ground state.", "The magnetic order is undecided, since the lowest states are too close to rank with confidence. DFT often gives a metal weak moments that the real one lacks, so this one's may not be real."]}, "run_times": {"this_property": ["r²SCAN single point with electric field gradients, 2 runs (28 atoms, spin-polarised): 2.0 min (105 k-points) and 3.3 min (140 k-points) on 16 vCPUs (Intel Xeon).", "r²SCAN single point (28 atoms, 120 k-points, spin-polarised): 3.0 min on 16 vCPUs (Intel Xeon).", "Together these used 2.2 vCPU-hours."]}}